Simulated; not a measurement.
{"formula": "Cu2HgSnSe3S", "space_group": "Cm", "property": "point defect", "of": {"defect": "Mg on Cu's site"}, "method": {"name": "r²SCAN supercell at one k-point, searched from several starting structures in PBEsol, corrected for its size, and set against HSE06's band edges", "program": "VASP 6.6.1, with our DFT code for the band edges and the permittivity, and pydefect 0.10.1 for the correction", "known_error": "Twenty donors' levels were 0.15 eV from measured ones on average, but the seven deeper than 0.1 eV were 0.4 off and the worst 1.4; formation energies were 0.5 eV off for Schottky and Frenkel pairs, nearly all in halides, and a like calculation of neutral oxygen vacancies was 0.8 eV off; those tests had no host whose gap r²SCAN closes."}, "notes": ["Charges from +1 to −1 were calculated, in a supercell of 48 atoms whose images lie 10.8 Å apart. There, at one mean-value k-point, away from Γ, VASP relaxed ten defect structures with PBEsol, and then, with r²SCAN, the best at each charge that the defect held. A relaxation stops, often at its first step in the second functional, once it is predicted to gain under 4 meV more in the first or 8 meV in the second, and that gain is counted. One that runs out of steps may have up to 50 meV left. The size correction (after Kumagai and Oba) uses a static permittivity of 16.1 to 18.6 by axis, from our DFT code's perturbation theory with r²SCAN. That functional gives this crystal next to no gap, so the permittivity is a rough one, from a coarse k-mesh that avoids the points of high symmetry.", "The remaining notes are on the crystal's structure and ground state.", "r²SCAN puts Cu's and Ag's filled d levels too high, so such a compound's gap is typically 0.6 to 1.1 eV too narrow, and can close."], "caution": "Some of these results are doubtful; see the notes after them.", "structure": {"cell": {"a": 8.185, "b": 8.199, "c": 6.979, "beta": 125.59}, "sites": [["Cu", "4b", 0, 0.2354, 0], ["Hg", "2a", 0.4898, 0, 0.4815], ["Sn", "2a", 0.9987, 0, 0.4839], ["Se", "2a", 0.611, 0, 0.1987], ["Se", "4b", 0.1371, 0.2431, 0.7715], ["S", "2a", 0.0982, 0, 0.2107]], "relaxed_in": "r²SCAN", "starting_structure": "a calculated one from the Open Quantum Materials Database"}, "values": {"host_band_gap_eV": 0.41, "stable_charges": [1, 0], "transition_levels": [{"charges": "+1/0", "above_valence_band_eV": 0.4, "below_conduction_band_eV": 0.01, "kind": "shallow donor"}], "formation_energy_with_fermi_level_at_valence_band_top_eV": {"+1": 0.05, "0": 0.45}, "formation_energy_with_fermi_level_in_mid_gap_eV": 0.25, "growth_for_these_energies": {"favours_the_defect": "most", "chemical_potentials_from_elements_at_0_K_eV": {"Mg": -2.65, "Cu": -0.1}, "in_equilibrium_with": ["the phases into which the crystal would decompose, in its place", "solid HgSe from the Materials Project", "solid SnSe from the Materials Project", "solid Cu₃SnS₄ from Alexandria", "solid Cu₂HgSnSe₄ from the Materials Project", "solid MgS from the Materials Project"]}}, "ground_state": {"method": "r²SCAN", "program": "our DFT code", "energy_above_hull_meV_per_atom": 11, "magnetic_order": "none"}, "notes_on_the_results": {"notes": ["Aligned by the mean electrostatic potential, HSE06's valence-band top lies 0.53 eV below r²SCAN's, and its conduction-band bottom 0.12 eV below r²SCAN's, whose gap is 0.00 eV with the supercell's settings. Since its bands meet or nearly do, r²SCAN's edges needn't be the same states as HSE06's, so whatever rests on them is rough. Spin–orbit coupling is left out, and may narrow that gap by up to a few tenths of an eV. Unless it is said below, a deep level stays put while those edges move, so its depth changes by that edge's shift.", "The level (+1/0) is shallow: no deeper state of its electron was found by a search that began in PBEsol, and a hydrogen-like model with a calculated band mass of 0.12 free-electron masses binds it by under 0.01 eV.", "At a charge of +1, it has 1 S at 2.45 Å and 3 Se at 2.56 Å, where Cu had 1 S at 2.27 Å and 3 Se at 2.43 Å.", "These energies put the crystal 11 meV per atom above its competing phases of other formulas, which is within the functional's error, so it is taken as level with them, which narrows the chemical potentials' range or fixes them.", "At a charge of −1 the extra electrons spread widely from each of the search's usual starting structures that settled in PBEsol, whose conduction band lies too low. So four distorted starting structures were relaxed again at a k-point where that band lies 0.23 eV higher. None gave a settled structure with those electrons localised in the gap. A DX centre isn't ruled out.", "With so narrow a gap in r²SCAN the bands are far from parabolic, so the band mass is rough, and so is a shallow level's depth. Only the nearest neighbours are listed, so longer bonds may be left out."]}, "run_times": {"this_property": ["Our DFT code, r²SCAN single point (8 atoms, 60 k-points): 9 s on 4 vCPUs (Intel Xeon 6975P-C).", "Our DFT code, HSE06 single point with band energies, 2 runs (8 atoms, 75 k-points): 86 s (bands at 5 k-points) and 2.2 min (bands at 3 k-points) on 16 vCPUs (AMD EPYC).", "Our DFT code, HSE06 single point (8 atoms, 75 k-points): 80 s on 16 vCPUs (AMD EPYC).", "Our DFT code, r²SCAN single point with band energies (8 atoms, 100 k-points, bands at 4 k-points): 17 s on 4 vCPUs (Intel Xeon 6975P-C).", "Our DFT code, r²SCAN DFPT permittivity and Born charges with their ground state (8 atoms, 45 k-points): 6.6 min on 4 vCPUs (AMD EPYC 9R45).", "Our DFT code, r²SCAN DFPT Γ-point phonons with their ground state (8 atoms, 45 k-points): 35 min on 4 vCPUs (AMD EPYC 9R45).", "pydefect, finite-size charge corrections, 9 runs: 2 to 3 s each on 4 vCPUs, summing to 25 s.", "Its runs, timed or not, include those on the perfect crystal, and any on an element, but not those behind its hull of competing phases."]}}